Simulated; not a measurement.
{"formula": "KSCN", "space_group": "Pbcm", "property": "lattice thermal conductivity", "of": {"temperature_K": 600}, "method": {"name": "the phonons' Boltzmann equation with three-phonon, four-phonon and isotope scattering, and wave-like tunnelling between branches, on forces from r²SCAN", "program": "The DFT code, phono3py 4.13 and FourPhonon 1.3, with our own scripts for the force constants", "known_error": "In our tests near 300 K, some in PBEsol, crystals that were too anharmonic for this method or had imaginary modes came out at 0.3 to 4 times the measured value."}, "notes": ["The crystal is taken as perfectly ordered, and any mixing of its elements on one kind of site, as in a solid solution, would usually lower the conductivity, and greatly if their masses differ widely.", "Wavevectors q are in the reciprocal axes of the conventional cell.", "The remaining notes are on the crystal's structure and ground state.", "The gap in r²SCAN is typically 20 to 30% too narrow, by our tests."], "caution": "Some of these results are doubtful; see the notes after them.", "structure": {"cell": {"a": 6.696, "b": 6.665, "c": 7.517}, "sites": [["K", "4c", 0.1967, 0.25, 0], ["C", "4d", 0.2313, 0.7102, 0.25], ["N", "4d", 0.1104, 0.5813, 0.25], ["S", "4d", 0.3975, 0.8887, 0.25]], "relaxed_in": "r²SCAN", "starting_structure": "a calculated one from the Materials Project"}, "values": {"conductivity_W_per_m_K": null}, "ground_state": {"method": "r²SCAN", "program": "dft", "energy_above_hull_meV_per_atom": 34, "magnetic_order": "none"}, "notes_on_the_results": {"notes": ["The conductivity isn't settled, since the calculation gives its phonons a mean width of 52.3% of their frequencies, counting none as over 100%, which is too wide for the method, whose limit is 8%. That width may be the method's error, since the crystal has stiff bonds, with phonons up to 2096 cm⁻¹, and where such bonds swing, as in a molecular ion, this method can overstate four-phonon scattering. Without four-phonon scattering, whose calculated rates are unsure once they are so high, the mean width would be 7.6%. The fitted force constants give no imaginary phonon.", "The solution itself came to 0.94 W/(m K), as a mean over directions. That and the figures below may be far off, and count as no values. In our tests, crystals that were too anharmonic mostly came out at 0.4 to 0.9 times their measured conductivities, but CuI at 4 times. The force constants were fitted to the forces in 86 randomly displaced supercells, with Born charges found by perturbation theory with r²SCAN.", "By direction, the solution came to 1.19 W/(m K) along a, 1.37 along b and 0.25 along c.", "The heat capacity is 1.75 MJ/(m³ K). In displacements as large as classical thermal motion's, the cubic forces are 28% of the harmonic ones. The strongest bonds set that figure, which says little of a loosely held atom. Over all the modes, most of which carry little heat, the phonons' widths are on average 52.3% of their frequencies, and would be 7.6% without four-phonon scattering. Four-phonon collisions make 46% of the scattering of those that carry the heat.", "Half of the heat is carried by phonons below 39 cm⁻¹, and nine tenths below 93, in a spectrum that reaches 2096 and whose widest gap runs from 795 to 2072. Half is carried by free paths of over 2.1 nm, in modes that hold 0.67% of the heat capacity. Half is carried by phonons that are faster than 2.3 km/s, and half by those that live longer than 0.89 ps. These medians follow whichever modes still carry the heat, so more scattering can raise them. Those figures are of the mean over directions. In the worst one, half of the heat is carried by modes that hold 0.35% of the heat capacity, and the carriers' velocities have a median component that way of 1.7 km/s, and their lifetimes a median of 0.99 ps. In the best, those are 0.42%, 2.0 km/s and 0.78 ps.", "By frequency, in steps of 20 cm⁻¹ from zero, the shares of the heat are 12, 39, 25, 9, 8 and 5%, with 3% above 120. By branch, counted from the lowest at each wavevector, the first 6 carry 22, 27, 28, 1, 2 and 3%, and the other 42 together 17%.", "These are the 8 modes with the largest shares of the heat on this mesh of 567 wavevectors, each with its number of equivalent wavevectors, its frequency, speed and lifetime, and their joint share: branch 3 at q = (0, 1/9, 0), ×2, 25 cm⁻¹, 4.5 km/s, 4.4 ps, 3.9%; branch 3 at q = (1/9, 1/9, 0), ×4, 39 cm⁻¹, 4.8 km/s, 2.1 ps, 3.8%; branch 3 at q = (0, 0, 1/7), ×2, 23 cm⁻¹, 3.6 km/s, 5.2 ps, 3.5%; branch 3 at q = (1/9, 0, 0), ×2, 24 cm⁻¹, 4.2 km/s, 4.3 ps, 3.3%; branch 1 at q = (0, 1/9, 1/7), ×4, 20 cm⁻¹, 2.4 km/s, 6.3 ps, 2.9%; branch 3 at q = (1/9, 1/9, 1/7), ×8, 42 cm⁻¹, 4.3 km/s, 0.94 ps, 2.6%; branch 2 at q = (1/9, 0, 0), ×2, 17 cm⁻¹, 3.1 km/s, 5.8 ps, 2.4%; branch 1 at q = (1/9, 0, 1/7), ×4, 20 cm⁻¹, 2.3 km/s, 5.0 ps, 2.2%. The modes nearest Γ also stand for the longer waves that the mesh misses, so their shares, and those of the lowest frequencies, depend on the mesh. The four-phonon rates are sampled at random, so the lifetime and share of a mode that is scattered mostly that way can be far off.", "It would be 27% higher without four-phonon scattering, the same with one isotope of each element, and the same by relaxation times. Tunnelling between modes gives 82% of it, or 0.77 W/(m K), which is left out of the shares of the heat above. Our own correction for the longest sound waves, which phono3py's mesh samples poorly, gives 3% of the conductivity. In grains of 100 nm, whose walls scatter every phonon, it is 0.93 W/(m K), or 99% as much. That includes 0.77 W/(m K) of tunnelling, which was calculated again with the walls' scattering added to the modes' widths. Of the heat in those grains, tunnelling aside, half is carried below 42 cm⁻¹ and nine tenths below 95, and the lowest three branches carry 75%. With tunnelling, the conductivity within such a grain is 1.18 W/(m K) along a, 1.36 along b and 0.24 along c. Tunnelling isn't calculated again for the mean values without four-phonon scattering and with one isotope of each element, but is held at 0.77 W/(m K).", "By the fitted force constants, the lowest optical mode at Γ is 69 cm⁻¹, moving the atoms mostly along c, with 71% of its kinetic energy on S and 20% on K; and the lowest mode of the waves that double the cell, at q = (0, 0, 1/2), is 43 cm⁻¹, moving the atoms mostly along a, with 42% of its kinetic energy on K, 32% on S, 14% on N and 12% on C. A mode can be low because its atoms are heavy, so these shares needn't show which atom is held most loosely.", "At 600 K its phonons are strongly damped. Heat then also shifts their frequencies, which is left out, and can change the value by a third or more. The widths and the four-phonon share may be too high, and the conductivity too low, since the crystal has stiff bonds, with phonons up to 2096 cm⁻¹, and where such bonds swing, as in a molecular ion, this method can overstate four-phonon scattering.", "A separate calculation of its harmonic spectrum, by frozen waves, found no imaginary mode at its own wavevectors."]}, "run_times": {"this_property": ["Drawing of randomly displaced supercells: 3 s on 4 vCPUs (AMD EPYC).", "r²SCAN single point, 72 runs: from 6 s (80 atoms, 2 k-points) to 18 s (80 atoms, 2×2×2 k-mesh) on 16 vCPUs (AMD EPYC), summing to 12 min.", "r²SCAN single point, 18 runs: from 15 s to 21 s (both of those: 48 atoms, 4 k-points) on 4 vCPUs (AMD EPYC), summing to 5.6 min.", "r²SCAN DFPT permittivity and Born charges with their ground state (16 atoms, 36 k-points, further k-points of its own for the field's response): 12 s on 16 vCPUs (AMD EPYC).", "phono3py and FourPhonon, phonon Boltzmann transport with three-phonon scattering and randomly sampled four-phonon processes, after a fit of force constants to given forces (16 atoms, 567 three-phonon q-points): 3.1 min on 16 vCPUs (Intel Xeon).", "Together these used 4.5 vCPU-hours."]}}